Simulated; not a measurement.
{"formula": "BaFe2(P2O7)2", "space_group": "C2/c", "property": "refractive index and optical absorption", "method": {"name": "r²SCAN+U by independent particles, moved to HSE06's gap, without excitons, local fields, phonons or spin–orbit coupling", "program": "dft", "known_error": "We have no test on magnets, and in our tests on 54 other crystals with direct gaps over 1.2 eV, it missed the refractive index measured below the gap by 3% on average."}, "notes": ["In a magnet one shift for all transitions is crude, and those within an ion's own shell, which colour many such crystals, are missing.", "The onsets share the error of HSE06's gap. In our tests on 44 magnetic insulators of 3d metals, HSE06 missed the measured gap, mostly an edge of absorption, by 0.7 eV on average, and was usually too wide.", "Coordinates of k are in the reciprocal axes of the conventional cell.", "The remaining notes are on the crystal's structure and ground state.", "A real form can lie above another if it is made at high pressure or temperature. DFT can also misrank two forms, as r²SCAN puts rutile above anatase, and hcp Co above bcc.", "In our tests on oxides, the gap in r²SCAN with a U missed measured ones by 0.5 eV on average, and was about as often too wide as too narrow.", "r²SCAN+U can choose the wrong magnetic order, or give one to a crystal that really has none."], "caution": "The crystal's structure or ground state is in some doubt; see the notes after the results.", "values": {"refractive_index_at_long_wavelengths": 1.74, "electronic_permittivity": 3.02, "refractive_index_at_589_nm": 1.77, "refractive_index_at_589_nm_by_polarisation": {"at 47° from a": 1.76, "along b": 1.77, "at 34° from c": 1.79}, "birefringence_at_long_wavelengths": 0.024, "birefringence_at_589_nm": 0.029, "abbe_number": 28, "onset_of_direct_absorption_at_1_per_μm_eV": 4.07, "onset_above_band_gap_eV": 0.26, "onset_of_direct_absorption_at_10_per_μm_eV": 4.2, "direct_absorption_at_589_nm_per_μm": 0, "efficiency_of_an_ideal_solar_cell_0.5_μm_thick_by_direct_absorption_percent": 0.0}, "structure": {"cell": {"a": 10.64, "b": 10.485, "c": 9.71, "beta": 103.21}, "sites": [["Ba", "4c", 0.25, 0.25, 0], ["Fe", "4a", 0, 0, 0], ["Fe", "4e", 0, 0.4506, 0.25], ["P", "8f", 0.0596, 0.3096, 0.5571], ["P", "8f", 0.2194, 0.0436, 0.2992], ["O", "8f", 0.0217, 0.1739, 0.5848], ["O", "8f", 0.0336, 0.4014, 0.8941], ["O", "8f", 0.0654, 0.3304, 0.4051], ["O", "8f", 0.1261, 0.0821, 0.1631], ["O", "8f", 0.1556, 0.0078, 0.4176], ["O", "8f", 0.1821, 0.4421, 0.2146], ["O", "8f", 0.1999, 0.3262, 0.6589]], "relaxed_in": "r²SCAN+U (U = 2.5 eV on Fe)", "starting_structure": "a measured one from the Crystallography Open Database"}, "ground_state": {"method": "r²SCAN+U", "program": "dft", "energy_above_hull_meV_per_atom": 8, "magnetic_order": "ferrimagnetic"}, "notes_on_the_results": {"notes": ["Every transition is moved up by 1.16 eV, which makes the least direct gap 3.95 eV, as in HSE06. The band gap in HSE06 is 3.80 eV, and without a phonon or the flip of a spin nothing is absorbed between the two.", "The transition across r²SCAN+U's least direct gap, at the zone-boundary point k = (0.5, 0.5, 0), is forbidden or nearly so: its Kane energy 2|p|²/m is under 0.01 eV. The first transition at that point whose mean Kane energy is 1 eV or more lies 2.16 eV higher.", "The polarisations' onsets lie close together: their spread, from where one reaches 1 per μm to where all do, is 0.05 eV.", "Up to 11 eV, the mean ε₂, smoothed, has peaks of 1.5 at 4.7 eV, 1.6 at 5.3 eV and 1.5 at 6.1 eV.", "The remaining notes are on the crystal's structure and ground state.", "The crystal lies 8 meV per atom above another structure of this formula, a measured one (COD 1562446) in space group P-1.", "Its opposed Fe moments are equal, as in an antiferromagnet, and it counts as ferrimagnetic only because no symmetry relates their sites."]}, "run_times": {"this_property": ["HSE06 single point with band energies (42 atoms, 18 k-points, bands at 5 k-points, spin-polarised): 90 s on 32 vCPUs (AMD EPYC).", "r²SCAN+U single point with independent-particle optics, 2 runs (42 atoms, 96 k-points, spin-polarised): 2.0 min (1 k-point for the optics, 94 empty bands) and 43 min (147 empty bands) on 16 vCPUs (AMD EPYC).", "Together these used 13 vCPU-hours."]}}